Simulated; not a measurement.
{"formula": "Li2CaMoCl8", "space_group": "P-1", "property": "relaxed structure and formation energy", "method": {"name": "r²SCAN+U+rVV10 (U = 2.7 eV on Mo)", "program": "dft", "known_error": "On oxides and halides with a U in our tests, it missed measured formation enthalpies by 0.03 eV per atom and volumes by 2% on average. Its competing phases and elements may have used any of our builds. Put on one zero, their energies agreed within 0.13 meV per atom in nine of ten, but about one magnetic run in fifty ended in another state."}, "notes": ["A learned potential took the relaxation's first steps, and DFT finished it. No distortion of lower symmetry was looked for, except any that an order of spins or orbitals brings, so the crystal may be unstable against one.", "The hull is built from a list of measured and predicted phases of these elements, in the same method. Most of those were relaxed by a learned potential and then loosely by DFT, which in a few left the potential's cell as it was.", "The energies of the metals with a U, and of O₂, F₂ and Cl₂, each have a shift that is fitted to measured formation enthalpies.", "A label such as Cl1 counts that element's sites, in the structure's order.", "The formation energy is relative to bcc Li, fcc Ca, Mo's fitted energy and Cl₂'s fitted energy.", "Our list of phases has no other structure of this formula, so none was compared.", "Its gap is called direct or indirect in the zone of the magnetic cell, which is twice as large as the crystal's primitive cell and folds its bands.", "r²SCAN+U+rVV10 can choose the wrong magnetic order, or give one to a crystal that really has none."], "caution": "Some of these results are doubtful; see the notes after them.", "structure": {"cell": {"a": 6.226, "b": 6.332, "c": 7.81, "alpha": 71.91, "beta": 89.01, "gamma": 78.59}, "sites": [["Li", "2i", 0.4545, 0.3474, 0.1854], ["Ca", "1a", 0, 0, 0], ["Mo", "1b", 0, 0, 0.5], ["Cl", "2i", 0.0893, 0.2586, 0.2114], ["Cl", "2i", 0.1222, 0.2242, 0.6586], ["Cl", "2i", 0.3569, 0.7755, 0.5277], ["Cl", "2i", 0.401, 0.7398, 0.0665]], "relaxed_in": "r²SCAN+U+rVV10 (U = 2.7 eV on Mo)", "before_relaxation": {"source": "a calculated one from the Alexandria database", "space_group": "P-1", "cell": {"a": 6.425, "b": 6.739, "c": 7.932, "alpha": 71.84, "beta": 88.12, "gamma": 78.02}, "sites": [["Li", "2i", 0.4517, 0.3531, 0.1845], ["Ca", "1a", 0, 0, 0], ["Mo", "1b", 0, 0, 0.5], ["Cl", "2i", 0.1082, 0.2298, 0.2176], ["Cl", "2i", 0.1181, 0.2093, 0.6574], ["Cl", "2i", 0.3424, 0.7765, 0.5378], ["Cl", "2i", 0.3821, 0.7296, 0.0605]]}}, "values": {"formation_energy_eV_per_atom": -1.786, "energy_above_hull_meV_per_atom": 40, "band_gap_eV": 1.36, "gap_is_direct": false, "least_direct_gap_eV": 1.4, "density_g_per_cm3": 2.51, "volume_Å3_per_atom": 23.88, "magnetic_order": "antiferromagnetic", "kind_of_order_is_decided_in_this_method": false, "net_moment_μB_per_formula_unit": 0.0, "dimensions_of_bonding": 3, "is_polar": false, "nearest_neighbours_Å": {"Li–Cl": 2.32, "Mo–Cl": 2.36, "Ca–Cl": 2.67}, "neighbours": {"Li": "4 Cl (2 at 2.32, 1 at 2.38 and 1 at 2.44 Å) [LiCl₄ tetrahedron, angles 98 to 124°]", "Ca": "6 Cl (2 at 2.67, 2 at 2.78 and 2 at 2.79 Å) [CaCl₆ octahedron, angles 76 to 104°]", "Mo": "6 Cl (2 at 2.36, 2 at 2.38 and 2 at 2.47 Å) [MoCl₆ octahedron]", "Cl1": "1 Li at 2.44 Å, 1 Mo at 2.47 Å and 1 Ca at 2.79 Å", "Cl2": "1 Mo at 2.38 Å and 1 Ca at 2.78 Å", "Cl3": "1 Mo at 2.36 Å and 1 Li at 2.38 Å", "Cl4": "2 Li at 2.32 Å (82° apart) and 1 Ca at 2.67 Å"}, "shortest_distances_of_other_pairs_Å": {"Li–Li": 3.06, "Ca–Mo": 3.9}, "lowest_mixture_of_other_formulas": [{"formula": "Li2MoCl6", "space_group": "R-3", "share_of_atoms": 0.75, "formation_energy_eV_per_atom": -1.524, "structure_is_from": "our own calculations"}, {"formula": "CaCl2", "space_group": "Pbca", "share_of_atoms": 0.25, "formation_energy_eV_per_atom": -2.734, "structure_is_by_analogy": true}], "energy_above_that_mixture_meV_per_atom": 40}, "notes_on_the_results": {"notes": ["Through its 4 Cl, Li shares an edge with 1 Li, and corners with 3 Ca and 2 Mo. Through its 6 Cl, Ca shares edges with 2 Mo, and corners with 6 Li. Through its 6 Cl, Mo shares edges with 2 Ca, and corners with 4 Li.", "The CaCl₂ in the mixture lies 10 meV per atom below a measured form, which is in space group Pnnm (COD 1011280).", "The magnetic order is undecided, since the lowest states are too close to rank with confidence.", "The gap depends on the order: in r²SCAN+U+rVV10 and on the same k-points, another state, with a net moment of 2.0 μB per formula unit, has a gap that is 0.07 eV narrower.", "Occupations of the d shells' natural orbitals, out of 1 for each spin, with U = 2.7 eV on Mo: Mo, majority 0.99, 0.98, 0.46, 0.39, 0.34 and minority 0.39, 0.35, 0.21, 0.15, 0.13.", "The electrons with a U may settle in several states, and this is the lowest that a search found in this cell.", "The gap in r²SCAN+U+rVV10 may be too narrow, but a U on Mo or W can also open a gap in a crystal that is really a metal."]}, "run_times": {"relaxation_and_ground_state": ["The learned potential PET-MAD, first guess at the structure, which DFT may not use (12 atoms): 12 s on 4 vCPUs (AMD EPYC).", "r²SCAN+U+rVV10 single point, 21 runs (spin-polarised): from 4 s (12 atoms, 36 k-points) to 23 s (24 atoms, 72 k-points) on 16 vCPUs, summing to 4.4 min.", "r²SCAN+U+rVV10 single point (12 atoms, 36 k-points, light settings): 11 s on 4 vCPUs (Intel Xeon).", "r²SCAN+U+rVV10 search for the lowest filling of the orbitals (12 atoms, 12 k-points, spin-polarised, light settings): 2.9 min on 4 vCPUs (Intel Xeon).", "r²SCAN+U+rVV10 search for the lowest filling of the orbitals (24 atoms, 9 k-points, spin-polarised, light settings): 26 s on 16 vCPUs (Intel Xeon).", "r²SCAN+U+rVV10 relaxation (12 atoms, 36 k-points, spin-polarised, 6 steps): 22 s on 16 vCPUs (Intel Xeon).", "r²SCAN+U+rVV10 single point with band energies, 2 runs (24 atoms, 72 k-points, spin-polarised): 19 s (bands at 29 k-points) and 46 s (bands at 53 k-points) on 16 vCPUs.", "Together these used 1.9 vCPU-hours."]}}